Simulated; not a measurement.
{"series": "Core levels after adsorption of MgCp2 on hydroxylated HfO₂", "what_changes": "its form and face", "about": "These values are gathered from the members' own records, and the series may have further members that aren't given here. A pair of members is compared in the methods that have both. The methods disagree on it if two put it in opposite orders, each by more than any stated margin, and it's otherwise too close to tell if one is within that margin. Signs are counted likewise. A percentage is null where the mean size is within the margin. Agreement between methods doesn't show that they're right.", "quantities": [{"quantity": "Mg 2p3/2 binding energy from the clean face's vacuum level, in eV", "methods_and_checks": ["Plane-wave PAW DFT in VASP 6.6.1, as the difference of total energies with and without a core hole, corrected on a surface for the hole's periodic images. Each functional takes the same structure, which r²SCAN+rVV10 in our DFT code relaxed, mostly from a learned potential's proposal. Each element's binding energies are tied to one measured line, so the functionals' agreement on their size shows little, and it's their changes between members that test them. The runs have a frozen core, and on our test molecules r²SCAN's 2p shifts of Al, Si, P and S were on average 6 to 7% larger than all-electron PySCF's, by up to 0.6 eV, and some metals' were off by as large a share or more. A small shift whose initial- and final-state parts nearly cancel can be off by a larger one. A member with unlike atoms of an element gives the sort that its note names. Unless the quantity names an element, that atom can be of another element from one member to the next, as the one that binds comes first. Outside metals each face has its own zero, its vacuum level, so a change of binding energy between faces includes that of their potentials, and spectra wouldn't show it as it stands. Members can differ in their site and coverage, and their own records have the known errors."], "members": [{"member": "hydroxylated monoclinic HfO₂(-111), with 2.3 terminal OH and 2.3 bridging OH per nm²", "note": "2p3/2 of Mg in MgCp2, bonded to 6 C, and to 2 O of the surface; its own record has a doubt; its sort is unchecked against measurements", "r²SCAN": 55.4, "HSE06": 55.46, "PBEsol": 55.17}, {"member": "amorphous HfO₂ with 6.7 OH per nm²", "note": "2p3/2 of Mg in MgCp2, bonded to 6 C, and to 2 O of the surface; its own record has a doubt; its sort is unchecked against measurements", "r²SCAN": 54.64, "HSE06": 54.71, "PBEsol": 54.43}], "agreement": {"margin": 0.1, "all methods": {"on_each_member's_sign": {"agree": 2, "disagree": 0}, "on_each_pair's_order": {"agree": 1, "disagree": 0}}, "HSE06 against r²SCAN": {"on_each_member's_sign": {"agree": 2, "disagree": 0}, "on_each_pair's_order": {"agree": 1, "disagree": 0}, "mean_difference": 0.065, "mean_absolute_difference_as_percent_of_the_mean_size": 0.1, "mean_absolute_difference_in_changes_between_members_as_percent_of_their_mean_size": 1.3}, "PBEsol against r²SCAN": {"on_each_member's_sign": {"agree": 2, "disagree": 0}, "on_each_pair's_order": {"agree": 1, "disagree": 0}, "mean_difference": -0.22, "mean_absolute_difference_as_percent_of_the_mean_size": 0.4, "mean_absolute_difference_in_changes_between_members_as_percent_of_their_mean_size": 2.6}}}, {"quantity": "shift from free MgCp2's Mg bonded to 10 C, in eV", "methods_and_checks": ["Plane-wave PAW DFT in VASP 6.6.1, as the difference of total energies with and without a core hole, corrected on a surface for the hole's periodic images. Each functional takes the same structure, which r²SCAN+rVV10 in our DFT code relaxed, mostly from a learned potential's proposal. Each element's binding energies are tied to one measured line, so the functionals' agreement on their size shows little, and it's their changes between members that test them. The runs have a frozen core, and on our test molecules r²SCAN's 2p shifts of Al, Si, P and S were on average 6 to 7% larger than all-electron PySCF's, by up to 0.6 eV, and some metals' were off by as large a share or more. A small shift whose initial- and final-state parts nearly cancel can be off by a larger one. A member with unlike atoms of an element gives the sort that its note names. Unless the quantity names an element, that atom can be of another element from one member to the next, as the one that binds comes first. Outside metals each face has its own zero, its vacuum level, so a change of binding energy between faces includes that of their potentials, and spectra wouldn't show it as it stands. Members can differ in their site and coverage, and their own records have the known errors."], "members": [{"member": "hydroxylated monoclinic HfO₂(-111), with 2.3 terminal OH and 2.3 bridging OH per nm²", "note": "2p3/2 of Mg in MgCp2, bonded to 6 C, and to 2 O of the surface; counted from free MgCp2's Mg bonded to 10 C; its own record has a doubt; its sort is unchecked against measurements", "r²SCAN": -1.26, "HSE06": -1.2, "PBEsol": -1.33}, {"member": "amorphous HfO₂ with 6.7 OH per nm²", "note": "2p3/2 of Mg in MgCp2, bonded to 6 C, and to 2 O of the surface; counted from free MgCp2's Mg bonded to 10 C; its own record has a doubt; its sort is unchecked against measurements", "r²SCAN": -2.02, "HSE06": -1.96, "PBEsol": -2.07}], "agreement": {"margin": 0.1, "all methods": {"on_each_member's_sign": {"agree": 2, "disagree": 0}, "on_each_pair's_order": {"agree": 1, "disagree": 0}}, "HSE06 against r²SCAN": {"on_each_member's_sign": {"agree": 2, "disagree": 0}, "on_each_pair's_order": {"agree": 1, "disagree": 0}, "mean_difference": 0.06, "mean_absolute_difference_as_percent_of_the_mean_size": 3.7, "mean_absolute_difference_in_changes_between_members_as_percent_of_their_mean_size": 0.0}, "PBEsol against r²SCAN": {"on_each_member's_sign": {"agree": 2, "disagree": 0}, "on_each_pair's_order": {"agree": 1, "disagree": 0}, "mean_difference": -0.06, "mean_absolute_difference_as_percent_of_the_mean_size": 3.7, "mean_absolute_difference_in_changes_between_members_as_percent_of_their_mean_size": 2.6}}}, {"quantity": "C 1s binding energy from the clean face's vacuum level, in eV", "methods_and_checks": ["Plane-wave PAW DFT in VASP 6.6.1, as the difference of total energies with and without a core hole, corrected on a surface for the hole's periodic images. Each functional takes the same structure, which r²SCAN+rVV10 in our DFT code relaxed, mostly from a learned potential's proposal. Each element's binding energies are tied to one measured line, so the functionals' agreement on their size shows little, and it's their changes between members that test them. The runs have a frozen core, and on our test molecules r²SCAN's 2p shifts of Al, Si, P and S were on average 6 to 7% larger than all-electron PySCF's, by up to 0.6 eV, and some metals' were off by as large a share or more. A small shift whose initial- and final-state parts nearly cancel can be off by a larger one. A member with unlike atoms of an element gives the sort that its note names. Unless the quantity names an element, that atom can be of another element from one member to the next, as the one that binds comes first. Outside metals each face has its own zero, its vacuum level, so a change of binding energy between faces includes that of their potentials, and spectra wouldn't show it as it stands. Members can differ in their site and coverage, and their own records have the known errors."], "members": [{"member": "hydroxylated monoclinic HfO₂(-111), with 2.3 terminal OH and 2.3 bridging OH per nm²", "note": "1s of C in MgCp2, bonded to H, 2 C and Mg, and to Hf of the surface; its own record has a doubt; its sort is unchecked against measurements", "r²SCAN": 288.47, "HSE06": 288.51, "PBEsol": 288.57}, {"member": "amorphous HfO₂ with 6.7 OH per nm²", "note": "1s of C in MgCp2, bonded to H, 2 C and Mg; its own record has a doubt; its sort is unchecked against measurements", "r²SCAN": 288.02, "HSE06": 288.06, "PBEsol": 288.1}], "agreement": {"margin": 0.1, "all methods": {"on_each_member's_sign": {"agree": 2, "disagree": 0}, "on_each_pair's_order": {"agree": 1, "disagree": 0}}, "HSE06 against r²SCAN": {"on_each_member's_sign": {"agree": 2, "disagree": 0}, "on_each_pair's_order": {"agree": 1, "disagree": 0}, "mean_difference": 0.04, "mean_absolute_difference_as_percent_of_the_mean_size": 0.0, "mean_absolute_difference_in_changes_between_members_as_percent_of_their_mean_size": 0.0}, "PBEsol against r²SCAN": {"on_each_member's_sign": {"agree": 2, "disagree": 0}, "on_each_pair's_order": {"agree": 1, "disagree": 0}, "mean_difference": 0.09, "mean_absolute_difference_as_percent_of_the_mean_size": 0.0, "mean_absolute_difference_in_changes_between_members_as_percent_of_their_mean_size": 4.4}}}, {"quantity": "shift from free MgCp2's C bonded to H, 2 C and Mg, in eV", "methods_and_checks": ["Plane-wave PAW DFT in VASP 6.6.1, as the difference of total energies with and without a core hole, corrected on a surface for the hole's periodic images. Each functional takes the same structure, which r²SCAN+rVV10 in our DFT code relaxed, mostly from a learned potential's proposal. Each element's binding energies are tied to one measured line, so the functionals' agreement on their size shows little, and it's their changes between members that test them. The runs have a frozen core, and on our test molecules r²SCAN's 2p shifts of Al, Si, P and S were on average 6 to 7% larger than all-electron PySCF's, by up to 0.6 eV, and some metals' were off by as large a share or more. A small shift whose initial- and final-state parts nearly cancel can be off by a larger one. A member with unlike atoms of an element gives the sort that its note names. Unless the quantity names an element, that atom can be of another element from one member to the next, as the one that binds comes first. Outside metals each face has its own zero, its vacuum level, so a change of binding energy between faces includes that of their potentials, and spectra wouldn't show it as it stands. Members can differ in their site and coverage, and their own records have the known errors."], "members": [{"member": "hydroxylated monoclinic HfO₂(-111), with 2.3 terminal OH and 2.3 bridging OH per nm²", "note": "1s of C in MgCp2, bonded to H, 2 C and Mg, and to Hf of the surface; counted from free MgCp2's C bonded to H, 2 C and Mg; its own record has a doubt; its sort is unchecked against measurements", "r²SCAN": -1.5, "HSE06": -1.5, "PBEsol": -1.51}, {"member": "amorphous HfO₂ with 6.7 OH per nm²", "note": "1s of C in MgCp2, bonded to H, 2 C and Mg; counted from free MgCp2's C bonded to H, 2 C and Mg; its own record has a doubt; its sort is unchecked against measurements", "r²SCAN": -1.95, "HSE06": -1.95, "PBEsol": -1.98}], "agreement": {"margin": 0.1, "all methods": {"on_each_member's_sign": {"agree": 2, "disagree": 0}, "on_each_pair's_order": {"agree": 1, "disagree": 0}}, "HSE06 against r²SCAN": {"on_each_member's_sign": {"agree": 2, "disagree": 0}, "on_each_pair's_order": {"agree": 1, "disagree": 0}, "mean_difference": 0.0, "mean_absolute_difference_as_percent_of_the_mean_size": 0.0, "mean_absolute_difference_in_changes_between_members_as_percent_of_their_mean_size": 0.0}, "PBEsol against r²SCAN": {"on_each_member's_sign": {"agree": 2, "disagree": 0}, "on_each_pair's_order": {"agree": 1, "disagree": 0}, "mean_difference": -0.02, "mean_absolute_difference_as_percent_of_the_mean_size": 1.2, "mean_absolute_difference_in_changes_between_members_as_percent_of_their_mean_size": 4.4}}}, {"quantity": "shift from the substrate's own line, of a surface atom that the species has changed, in eV", "methods_and_checks": ["Plane-wave PAW DFT in VASP 6.6.1, as the difference of total energies with and without a core hole, corrected on a surface for the hole's periodic images. Each functional takes the same structure, which r²SCAN+rVV10 in our DFT code relaxed, mostly from a learned potential's proposal. Each element's binding energies are tied to one measured line, so the functionals' agreement on their size shows little, and it's their changes between members that test them. The runs have a frozen core, and on our test molecules r²SCAN's 2p shifts of Al, Si, P and S were on average 6 to 7% larger than all-electron PySCF's, by up to 0.6 eV, and some metals' were off by as large a share or more. A small shift whose initial- and final-state parts nearly cancel can be off by a larger one. A member with unlike atoms of an element gives the sort that its note names. Unless the quantity names an element, that atom can be of another element from one member to the next, as the one that binds comes first. Outside metals each face has its own zero, its vacuum level, so a change of binding energy between faces includes that of their potentials, and spectra wouldn't show it as it stands. Members can differ in their site and coverage, and their own records have the known errors."], "members": [{"member": "hydroxylated monoclinic HfO₂(-111), with 2.3 terminal OH and 2.3 bridging OH per nm²", "note": "4f7/2 of surface Hf bonded to 6 O, and to C of the species; its own record has a doubt; its sort is unchecked against measurements", "r²SCAN": 0.0, "HSE06": 0.01, "PBEsol": 0.02}, {"member": "amorphous HfO₂ with 6.7 OH per nm²", "note": "1s of surface O bonded to H and Hf, and to Mg of the species; its own record has a doubt; its sort is unchecked against measurements", "r²SCAN": 1.16, "HSE06": 1.12, "PBEsol": 1.0}], "agreement": {"margin": 0.1, "all methods": {"on_each_member's_sign": {"agree": 1, "disagree": 0, "too_close_to_tell": 1}, "on_each_pair's_order": {"agree": 1, "disagree": 0}}, "HSE06 against r²SCAN": {"on_each_member's_sign": {"agree": 1, "disagree": 0, "too_close_to_tell": 1}, "on_each_pair's_order": {"agree": 1, "disagree": 0}, "mean_difference": -0.015, "mean_absolute_difference_as_percent_of_the_mean_size": 4.3, "mean_absolute_difference_in_changes_between_members_as_percent_of_their_mean_size": 4.3}, "PBEsol against r²SCAN": {"on_each_member's_sign": {"agree": 1, "disagree": 0, "too_close_to_tell": 1}, "on_each_pair's_order": {"agree": 1, "disagree": 0}, "mean_difference": -0.07, "mean_absolute_difference_as_percent_of_the_mean_size": 15.5, "mean_absolute_difference_in_changes_between_members_as_percent_of_their_mean_size": 15.5}}}]}